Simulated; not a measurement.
{"formula": "Ba3Sr2Ca4", "space_group": "C2/m", "property": "relaxed structure and formation energy", "method": {"name": "r²SCAN", "program": "dft", "known_error": "On alloys and other crystals with few anions or none in our tests, it missed measured formation enthalpies by 0.05 eV per atom and volumes by 1.5% on average. Its competing phases and elements may have used any of our builds. Put on one zero, their energies agreed within 0.13 meV per atom in nine of ten, but about one magnetic run in fifty ended in another state."}, "notes": ["A learned potential took the relaxation's first steps, and DFT finished it. No distortion of lower symmetry was looked for, except any that an order of spins or orbitals brings, so the crystal may be unstable against one.", "The hull is built from a list of measured and predicted phases of these elements, in the same method. Most of those were relaxed by a learned potential and then loosely by DFT, which in a few left the potential's cell as it was.", "The states at the Fermi level are averaged over about 0.1 eV.", "A label such as Ba1 counts that element's sites, in the structure's order.", "The formation energy is relative to bcc Ba, fcc Sr (ferromagnetic in r²SCAN, unlike the real metal; the moments lower that metal by about 8 meV per Sr atom) and fcc Ca."], "caution": "Some of these results are doubtful; see the notes after them.", "structure": {"cell": {"a": 22.042, "b": 4.245, "c": 10.649, "beta": 104.5}, "sites": [["Ba", "2a", 0, 0, 0], ["Ba", "4i", 0.0773, 0, 0.6666], ["Sr", "4i", 0.3275, 0, 0.9829], ["Ca", "4i", 0.2565, 0, 0.3453], ["Ca", "4i", 0.3992, 0, 0.6591]], "relaxed_in": "r²SCAN", "before_relaxation": {"source": "a calculated one from the Alexandria database", "space_group": "C2/m", "cell": {"a": 17.694, "b": 5.873, "c": 9.441, "beta": 108.27}, "sites": [["Ba", "2a", 0, 0, 0], ["Ba", "4i", 0.1128, 0, 0.6588], ["Sr", "4i", 0.3328, 0, 0.9983], ["Ca", "4i", 0.2207, 0, 0.3392], ["Ca", "4i", 0.4377, 0, 0.661]]}}, "values": {"formation_energy_eV_per_atom": 0.005, "energy_above_hull_meV_per_atom": 16, "cohesive_energy_eV_per_atom": 2.0, "band_gap_eV": 0.0, "states_at_fermi_level_per_eV_per_atom": 0.84, "unenhanced_sommerfeld_coefficient_mJ_per_K2_per_mol_of_atoms": 1.99, "density_g_per_cm3": 2.57, "volume_Å3_per_atom": 53.59, "magnetic_order": "ferromagnetic", "kind_of_order_is_decided_in_this_method": true, "net_moment_μB_per_formula_unit": 1.03, "dimensions_of_bonding": 3, "is_polar": false, "nearest_neighbours_Å": {"Ca–Ca": 3.97, "Sr–Ca": 4.11, "Ba–Ca": 4.21, "Ba–Ba": 4.24}, "neighbours": {"Ba1": "4 Ba (2 at 4.24 and 2 at 4.31 Å), 4 Ca at 4.31 Å and 4 Sr at 4.32 Å [cuboctahedron]", "Ba2": "6 Ca (2 at 4.21, 2 at 4.26 and 2 at 4.45 Å), 4 Ba (2 at 4.24, 1 at 4.26 and 1 at 4.31 Å) and 2 Sr at 4.35 Å [anticuboctahedron]", "Sr": "4 Ca (2 at 4.11, 1 at 4.14 and 1 at 4.51 Å), 4 Sr (2 at 4.12 and 2 at 4.24 Å) and 4 Ba (2 at 4.32 and 2 at 4.35 Å) [cuboctahedron]", "Ca1": "7 Ca at 3.97 to 4.24 Å, 3 Sr (2 at 4.11 and 1 at 4.51 Å) and 2 Ba at 4.26 Å [anticuboctahedron]", "Ca2": "5 Ca (1 at 3.97, 2 at 4.03 and 2 at 4.24 Å), 1 Sr at 4.14 Å and 6 Ba (2 at 4.21, 2 at 4.31 and 2 at 4.45 Å) [anticuboctahedron]"}, "lowest_mixture_of_other_formulas": [{"formula": "Ba13Sr2", "space_group": "P-1", "share_of_atoms": 0.385, "formation_energy_eV_per_atom": -0.022, "structure_is_from": "Alexandria"}, {"formula": "Ca", "share_of_atoms": 0.359}, {"formula": "Sr2Ca", "space_group": "P-3m1", "share_of_atoms": 0.256, "formation_energy_eV_per_atom": -0.01, "structure_is_from": "our own calculations"}], "energy_above_that_mixture_meV_per_atom": 16}, "notes_on_the_results": {"notes": ["The crystal's relaxation moved far from the starting structure.", "Another structure of this formula, one from Alexandria in space group C2/m too but with its atoms arranged differently, lies 33 meV per atom above the crystal.", "DFT often gives a metal weak moments that the real one lacks, so this one's may not be real."]}, "run_times": {"relaxation_and_ground_state": ["The learned potential PET-MAD, first guess at the structure, which DFT may not use (9 atoms): 13 s on 4 vCPUs (AMD EPYC).", "r²SCAN single point, 2 runs (9 atoms): 13 s (80 k-points, light settings) and 41 s (24 k-points, spin-polarised) on 4 vCPUs (AMD EPYC).", "r²SCAN single point, 16 runs (spin-polarised, light settings): from 16 s (9 atoms, 72 k-points) to 1.9 min (18 atoms, 45 k-points) on 16 vCPUs (AMD EPYC), summing to 11 min.", "r²SCAN relaxation, 5 runs (spin-polarised): from 46 s (9 atoms, 96 k-points, 3 steps) to 6.6 min (9 atoms, 100 k-points, 24 steps) on 16 vCPUs (AMD EPYC), summing to 12 min.", "r²SCAN single point with band energies (9 atoms, 192 k-points, bands at 168 k-points, spin-polarised): 55 s on 16 vCPUs (AMD EPYC).", "Together these used 6.5 vCPU-hours."]}}